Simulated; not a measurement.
{"formula": "Y5Mg4Pd", "space_group": "P4/mmm", "property": "surface energy and work function", "of": {"face": "(0 0 1)", "terminations": ["Y, with Pd at 1.64 Å beneath it as cut", "Mg, with Y at 1.97 Å, Mg at 3.97 Å, Y at 5.98 Å and Mg at 7.99 Å beneath it as cut"]}, "method": {"name": "r²SCAN on a slab", "program": "dft", "known_error": "In our r²SCAN tests on four faces of Fe and Ni, work functions were 0.25 to 1.0 eV too low, and Fe's mean surface energy matched measurement; other magnets' are untested."}, "notes": ["The slab was started in the crystal's magnetic order, and no other was tried at the face.", "The surface stress is rough: in our test on one face of a metal, it went from 0.8 to 1.9 N/m with the mesh and the thickness.", "The cut breaks 29.5 Y–Mg (3.32 Å) and 7.4 Mg–Pd (3.69 Å) bonds per nm², for the two new faces together.", "The slab's two sides differ, so its energy and stress are their means, and any pair of numbers is in the order of the terminations.", "The slab is bare and stoichiometric. A learned potential (PET-OMat) chose its cut and starting positions, from which r²SCAN relaxed it, with its middle held. A reconstruction may have been missed, and no other thickness was tried."], "caution": "The crystal's structure or ground state is in some doubt; see the notes after the results.", "structure": {"cell": {"a": 3.684, "c": 19.345}, "sites": [["Y", "1a", 0, 0, 0], ["Y", "2g", 0, 0, 0.2075], ["Y", "2g", 0, 0, 0.4153], ["Mg", "2h", 0.5, 0.5, 0.1041], ["Mg", "2h", 0.5, 0.5, 0.3092], ["Pd", "1d", 0.5, 0.5, 0.5]], "relaxed_in": "r²SCAN", "starting_structure": "a calculated one from the Alexandria database", "slab": {"atoms": 10, "thickness_A": 19.3, "surface_cell": {"a": 3.68, "b": 3.68, "gamma": 90.0}}}, "values": {"mean_surface_energy_J_per_m2": 0.95, "work_function_eV": [3.03, 3.43], "mean_tensile_surface_stress_averaged_over_directions_N_per_m": 1.3, "outer_atoms_move_out_from_slab_middle_A": [{"Y": -0.08}, {"Mg": 0.12}]}, "ground_state": {"method": "r²SCAN", "program": "dft", "energy_above_hull_meV_per_atom": 23, "magnetic_order": "ferromagnetic", "kind_of_order_is_decided_in_this_method": false}, "notes_on_the_results": {"notes": ["Another cut of this face gives 1.01 J/m², as the mean of its two sides.", "The remaining notes are on the crystal's structure and ground state.", "The magnetic order is undecided, since the lowest states are too close to rank with confidence. DFT often gives a metal weak moments that the real one lacks, so this one's may not be real."]}, "run_times": {"this_property": ["The learned potential PET-OMat, first guess at the structure, which DFT may not use (10 atoms): 11 s on 4 vCPUs (Intel Xeon).", "The learned potential PET-OMat, screening and relaxations of candidate slabs, 3 runs (at most 96 atoms): from 24 s (1 face) to 2.6 min (15 faces) on 16 vCPUs, summing to 3.9 min.", "r²SCAN relaxation in a fixed cell, 4 runs (spin-polarised, cell with vacuum): from 22 s (10 atoms, 100 k-points, 4 steps) to 3.6 min (30 atoms, 20 k-points, 4 steps) on 16 vCPUs, summing to 6.8 min.", "r²SCAN single point, 7 runs (spin-polarised): from 22 s (10 atoms, 900 k-points) to 9.4 min (30 atoms, 45 k-points, cell with vacuum) on 16 vCPUs, summing to 16 min.", "Together these used 7.1 vCPU-hours.", "These runs were for 4 cuts of its faces together."]}}